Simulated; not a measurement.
{"formula": "Zr5TiIn4", "space_group": "P4/mmm", "property": "optical response and colour of a metal", "method": {"name": "r²SCAN", "program": "dft", "known_error": "In our tests on 21 metals, its reflectance near 633 nm missed the measured one by 4 percentage points in the median, but by 19 to 28 in copper, TiN and AuAl₂, and in an earlier test by 38 in VN."}, "notes": ["The spectrum is that of independent particles, without local fields or spin–orbit coupling. The free electrons' damping isn't calculated, but taken as 0.1 eV. The transitions between bands are smeared by 0.1 eV, and their lifetimes, which would smooth peaks and dips, are left out.", "A reflectance is a flat surface's at normal incidence, and the colour is that of its mirror reflection in daylight. They and ε are means over polarisations. The film is free-standing and has that mean ε, and the sunlight is AM1.5G. The sphere is far smaller than the wavelength, and a value for a range is a mean over photon energy. The dip is the lowest clear local minimum from 390 to 750 nm, and its place is only rough.", "The lowest plasmon is taken as the first energy at which ε₁ rises through zero with an ε₂ under 2, or under 5 if that zero is sharp. The strongest peak of energy loss can lie far higher. Over 8 eV ε₁ often grazes zero, so the plasmon can be many eV wide, and another zero could have counted. Its energy hasn't been tested against measurement."], "values": {"unscreened_plasma_energy_of_free_electrons_eV": 3.97, "least_unscreened_plasma_energy_over_polarisations_eV": 2.28, "polarisation_of_plasmon_and_onset": "across c", "lowest_plasmon_eV": 14.56, "interband_onset_eV": null, "reflectance_percent": {"450 nm": 45, "550 nm": 51, "633 nm": 49, "650 nm": 49}, "permittivity_at_633_nm": {"ε1": 3.7, "ε2": 18}, "dip_in_reflectance": {"wavelength_nm": 460, "reflectance_percent": 45}, "interband_ε2": {"0.5 eV": 55, "0.75 eV": 26, "1 eV": 24, "1.25 eV": 27, "1.5 eV": 23, "2 eV": 18, "3 eV": 16, "5 eV": 10}, "colour_CIELAB": {"L*": 76, "a*": -2, "b*": 4, "C*": 5}, "sunlight_absorbed_by_an_opaque_piece_percent": 45, "daylight_through_a_10_nm_film_percent": 24, "width_of_hyperbolic_range_eV": 0.0, "absorption_of_a_small_sphere_in_water_um2_per_um3": {"400 to 700 nm": 14, "700 to 1350 nm": 6.0}, "mean_interband_ε2_from_800_to_2500_nm": 28}, "structure": {"cell": {"a": 3.13, "c": 22.194}, "sites": [["Zr", "1a", 0, 0, 0], ["Zr", "2g", 0, 0, 0.2005], ["Zr", "2g", 0, 0, 0.4063], ["Ti", "1d", 0.5, 0.5, 0.5], ["In", "2h", 0.5, 0.5, 0.1004], ["In", "2h", 0.5, 0.5, 0.3011]], "relaxed_in": "r²SCAN", "starting_structure": "a calculated one from the Alexandria database"}, "ground_state": {"method": "r²SCAN", "program": "dft", "energy_above_hull_meV_per_atom": 39, "magnetic_order": "none"}, "notes_on_the_results": {"notes": ["The free electrons' plasma energy is 3.97 eV (4.6 across c and 2.3 along c). The plasmon is given for light polarised across c, where the crystal conducts best. That polarisation's ε₁ first rises through zero at 1.13 eV, but with an ε₂ of 26 that is too damped to count as a plasmon. The lowest zero that is sharp, or has little loss, is the plasmon at 14.56 eV.", "For light polarised across c, the ε₂ of the transitions between bands is already over 1 at 0.3 eV, the lowest energy that is looked at, so no onset is given. A clear window, in which it stays under 1 just above the plasmon, is looked for only where the plasmon lies under 5 eV.", "At 633 nm, depending on the polarisation, it reflects 50% across c and 47% along c, a contrast of 3 points.", "The absorption of a small sphere of it in water has no strong, clear peak between 0.5 and 5 eV, but rises to 49 μm² per μm³ by 5 eV. The sphere's plasmon needs ε₁ near −3.5 and a small ε₂.", "From 4.92 eV to 5.31 eV, ε₁ is negative for one polarisation and positive for another, and that is the widest of several such stretches. But to count as hyperbolic it has to be larger in size than ε₂ in both, and no such range is 0.05 eV wide. Within that stretch it comes nearest at 5.08 eV, where ε is −4.0 + 12i across c and 1.1 + 8.7i along c."]}, "run_times": {"this_property": ["r²SCAN single point with independent-particle optics (10 atoms, 288 k-points, 144-point k-mesh for the optics, 156 bands, k·p interpolation between the k-points): 2.1 min on 4 vCPUs (AMD EPYC)."]}}